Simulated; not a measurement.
{"formula": "Co20Al3B6", "space_group": "Fm-3m", "property": "surface energy and work function", "of": {"face": "(1 1 1)", "terminations": ["Co6Al, with Co at 0.88 Å beneath it as cut", "Co, with Al at 0.62 Å beneath it as cut"]}, "method": {"name": "r²SCAN on a slab", "program": "dft", "known_error": "In our r²SCAN tests on four faces of Fe and Ni, work functions were 0.25 to 1.0 eV too low, and Fe's mean surface energy matched measurement; other magnets' are untested."}, "notes": ["The slab was started in the crystal's magnetic order, and no other was tried at the face.", "The surface stress is rough: in our test on one face of a metal, it went from 0.8 to 1.9 N/m with the mesh and the thickness.", "The moments are sizes, for each element's outermost atoms, however deep those lie. Each is within a sphere whose radius is about 0.4 of its atom's shortest bond, so a change in that bond at the face changes the value by that alone.", "The cut breaks 38.4 Co–Co (2.53 to 2.57 Å), 23.5 Co–Al (2.38 to 2.84 Å) and 12.8 Co–B (2.09 Å) bonds per nm², for the two new faces together.", "The slab's two sides differ, so its energy and stress are their means, and any pair of numbers is in the order of the terminations.", "The slab is bare and stoichiometric. A learned potential (PET-OMat) chose its cut and starting positions, from which r²SCAN relaxed it, with its middle held. A reconstruction may have been missed, and no other thickness was tried.", "The remaining notes are on the crystal's structure and ground state.", "r²SCAN puts the magnetic metals Cr, Fe and Co too low in energy beside many of their compounds, so one that has been made can seem unstable, most of all where that element is among its competing phases.", "r²SCAN can give a metal moments that are too large, or that the real one lacks, and can choose the wrong order."], "structure": {"cell": {"a": 10.398}, "sites": [["Co", "32f", 0.3824, 0.3824, 0.3824], ["Co", "48h", 0, 0.1719, 0.1719], ["Al", "4a", 0, 0, 0], ["Al", "8c", 0.25, 0.25, 0.25], ["B", "24e", 0.2757, 0, 0]], "relaxed_in": "r²SCAN", "starting_structure": "a calculated one from the Materials Project", "slab": {"atoms": 58, "thickness_A": 12.0, "surface_cell": {"a": 7.35, "b": 7.35, "gamma": 120.0}}}, "values": {"mean_surface_energy_J_per_m2": 2.29, "work_function_eV": [4.82, 4.75], "mean_tensile_surface_stress_averaged_over_directions_N_per_m": 1.9, "outer_atoms_move_out_from_slab_middle_A": [{"Co": -0.1, "Al": 0.34}, {"Co": -0.07}], "moment_within_spheres_of_topmost_atoms_μB": [{"Co": 1.76}, {"Co": 1.75}], "their_moment_within_spheres_in_the_crystal_μB": [{"Co": 1.51}, {"Co": 0.92}]}, "ground_state": {"method": "r²SCAN", "program": "dft", "energy_above_hull_meV_per_atom": 34, "magnetic_order": "ferromagnetic"}, "notes_on_the_results": {"notes": ["Another cut of this face gives 2.28 J/m², as the mean of its two sides."]}, "run_times": {"this_property": ["The learned potential PET-OMat, first guess at the structure, which DFT may not use (29 atoms): 9 s on 4 vCPUs (Intel Xeon).", "The learned potential PET-OMat, screening and relaxations of candidate slabs, 3 runs (at most 96 atoms): from 40 s (1 face) to 65 s (3 faces) on 16 vCPUs, summing to 2.4 min.", "r²SCAN relaxation in a fixed cell, 2 runs (58 atoms, 25 k-points, spin-polarised, cell with vacuum, 5 steps): 92 s to 2.9 min each on 16 vCPUs.", "r²SCAN single point, 2 runs (58 atoms, 64 k-points, spin-polarised, cell with vacuum): 2.0 to 2.1 min each on 16 vCPUs (AMD EPYC).", "r²SCAN single point, 3 runs (29 atoms, spin-polarised): from 8 s (704 k-points) to 9 s (864 k-points) on one H100 GPU, summing to 25 s.", "r²SCAN relaxation in a fixed cell, 3 runs (spin-polarised, cell with vacuum): from 2.0 min (58 atoms, 25 k-points, 5 steps) to 4.7 min (87 atoms, 20 k-points, 5 steps) on 16 vCPUs (AMD EPYC), summing to 8.9 min.", "r²SCAN single point, 3 runs (spin-polarised, cell with vacuum): from 2.6 min (58 atoms, 64 k-points) to 4.8 min (87 atoms, 48 k-points) on 16 vCPUs (AMD EPYC), summing to 10 min.", "Together these used 8.0 vCPU-hours and 25 s of an H100.", "These runs were for 5 cuts of its faces together."]}}